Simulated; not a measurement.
{"formula": "Y4NbN5", "space_group": "I4", "property": "orbital make-up of the electronic states", "method": {"name": "r²SCAN, with Löwdin's projections of the states", "program": "our DFT code", "known_error": "In our tests on 61 crystals, our DFT code and VASP agreed within 0.05 eV on a centre and 1 point on a share nine times in ten, but another choice of orbitals often changes a share by 10 to 60% of itself, and typically moves a centre by 0.1 eV, or by 0.3 for an early metal's d and 0.7 for a metal's p."}, "notes": ["Our DFT code projects the states on free atoms' orbitals, made orthogonal by Löwdin's method, and our own script averages over energy, so counts and shares are approximate.", "A shell's centre is the mean energy of the middle 80% of its filled states, over all its element's atoms, and its marks are the means around their 10% and 90% points. Its count includes its share of the bonds, so a formally empty shell has one too.", "What a shell has below the lowest energy that is counted, as in the 2s bands of N, O and F, is left out, so its count can be short.", "Energies are from the Fermi level, and states are counted down to −12 eV. A shell may have gaps between its marks, so its centre is a mean and needn't be a level. Weight in a distant band can pull a mark far out, and the centre too.", "Densities of states are of both spins, and are converged to about 5%, except beside narrow peaks and in dips. Those at the Fermi level are averaged over about 0.1 eV, so beside a steep edge they take in its tail.", "The rest of the states lies in shells that aren't named, such as most elements' outer s, or in no orbital, as between the atoms. Most metals' empty p shells aren't projected on, so their neighbours' counts and shares take in part of that weight.", "The d shell of Y is wide enough to take in part of the neighbours' states, so its weight in the filled states and at the Fermi level can be too high."], "values": {"filled_shells": {"Y 4d": {"electrons_per_atom": 1.5, "centre_eV": -3.85, "lower_mark_eV": -5.5, "upper_mark_eV": -1.0}, "Nb 4d": {"electrons_per_atom": 3.2, "centre_eV": -4.15, "lower_mark_eV": -5.6, "upper_mark_eV": -0.5}, "N 2p": {"electrons_per_atom": 4.1, "centre_eV": -4.07, "lower_mark_eV": -5.5, "upper_mark_eV": -2.8}}, "states_at_the_fermi_level_per_eV_per_atom": 0.27, "mean_states_per_eV_per_atom_in_ranges_from_the_fermi_level": {"−1.5 to 0 eV": 0.13, "−0.3 to 0 eV": 0.24, "0 to 0.3 eV": 0.35, "0 to 1.5 eV": 0.36}, "shares_at_the_fermi_level_percent": {"Nb 4d": 40, "Y 4d": 35, "N 2p": 21, "the rest": 3}, "states_at_the_fermi_level_per_eV_per_atom_of_its_element": {"Y 4d": 0.24, "Nb 4d": 1.09, "N 2p": 0.12}}, "structure": {"cell": {"a": 7.525, "c": 4.827}, "sites": [["Y", "8c", 0.1005, 0.2993, 0], ["Nb", "2a", 0, 0, 0.4708], ["N", "2a", 0, 0, 0.0387], ["N", "8c", 0.0948, 0.2829, 0.4963]], "relaxed_in": "r²SCAN", "starting_structure": "a calculated one from the Alexandria database"}, "ground_state": {"method": "r²SCAN", "program": "our DFT code", "energy_above_hull_meV_per_atom": 73, "magnetic_order": "none"}, "notes_on_the_results": {"notes": ["Within 1.5 eV of the Fermi level the density of states, per eV and atom and averaged over about 0.1 eV, is highest (0.47) at +0.75 eV. It stays above half of that from −0.18 to +1.28 eV. Within 1.5 eV of the Fermi level it is lowest (0.011) at the lower end of that range."]}, "run_times": {"this_property": ["Our DFT code, r²SCAN single point with density of states (10 atoms, 9×9×9 k-mesh, 16×16×16 k-mesh for the density of states): 45 s on 16 vCPUs (AMD EPYC)."]}}